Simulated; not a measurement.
{"formula": "Ca2CuP2", "space_group": "C2/m", "property": "band gap", "method": {"name": "HSE06, without phonons or spin–orbit coupling, but for the values that name the coupling", "program": "dft", "known_error": "In our tests on 80 compounds of Cu or Ag, HSE06 missed the measured gap by 0.35 eV on average, and was usually too narrow."}, "notes": ["HSE06's band edges were sought on its k-mesh, at points where the ground state's bands lie at or near their edges, and where its own levels pointed to a narrower gap. So a place that symmetry doesn't fix is usually taken from those bands, and is only rough.", "The change that spin–orbit coupling makes to the gap is from HSE06 made self-consistent with it.", "Coordinates of k are in the reciprocal axes of the conventional cell."], "structure": {"cell": {"a": 10.676, "b": 3.998, "c": 10.08, "beta": 110.46}, "sites": [["Ca", "4i", 0.0903, 0, 0.4086], ["Ca", "4i", 0.3014, 0, 0.8518], ["Cu", "4i", 0.4245, 0, 0.1761], ["P", "4i", 0.0436, 0, 0.913], ["P", "4i", 0.3417, 0, 0.3561]], "relaxed_in": "r²SCAN", "starting_structure": "a calculated one from the Alexandria database"}, "values": {"band_gap_eV": 0.12, "gap_type": "indirect", "valence_top_at": "zone-boundary point k = (1, 0, 0)", "conduction_bottom_at": "near k = (0.04, 0.45, −0.09)", "least_direct_gap_eV": 0.46, "least_direct_gap_at": "zone-boundary point k = (1, 0, 0)", "band_gap_with_spin_orbit_eV": 0.12, "least_direct_gap_with_spin_orbit_eV": 0.47}, "ground_state": {"method": "r²SCAN", "program": "dft", "energy_above_hull_meV_per_atom": 75, "band_gap_eV": 0.0, "magnetic_order": "none"}, "run_times": {"this_property": ["HSE06 single point with band energies, 6 runs (10 atoms): from 14 s (48 k-points, bands at 1 k-point) to 25 s (100 k-points, bands at 5 k-points) on 16 vCPUs (AMD EPYC), summing to 1.9 min.", "r²SCAN+SOC single point with band energies (10 atoms, 144 k-points, with a search for the band edges over many further k-points): 17 s on 16 vCPUs (AMD EPYC).", "HSE06+SOC single point with band energies, 2 runs (10 atoms, 48 k-points): 94 s (bands at 1 k-point) and 2.4 min (bands at 5 k-points) on 16 vCPUs (AMD EPYC).", "Together these used 98 vCPU-minutes."]}}